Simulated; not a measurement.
{"formula": "TiPd5In2", "space_group": "I4/mmm", "property": "plasma frequency and Fermi velocity", "method": {"name": "r²SCAN", "program": "The DFT code and BoltzTraP2 26.3.1", "known_error": "In our tests on 28 metals, its plasma frequencies missed the measured ones by 13% in the median and were mostly too high, most of all in the magnets Fe and FeSn, at 1.7 and 2.6 times the measured."}, "notes": ["BoltzTraP2 interpolated the bands from 161 irreducible k-points. The sums over the Fermi surface are at 300 K, without spin–orbit coupling. The plasma frequency is Drude's, unscreened. All electrons are taken to have one mean free path λ, which isn't calculated. Correlations that make electrons heavier are left out."], "values": {"plasma_frequency_eV": 3.37, "rms_fermi_velocity_1e5_m_per_s": 5.22, "resistivity_times_mean_free_path_1e-16_ohm_m2": 24.4, "lowest_plasma_frequency_eV": 2.9, "highest_plasma_frequency_eV": 3.58, "resistivity_times_mean_free_path_along_best_axis_1e-16_ohm_m2": 22.3, "resistivity_times_mean_free_path_along_worst_axis_1e-16_ohm_m2": 30.4}, "structure": {"cell": {"a": 4.12, "c": 15.151}, "sites": [["Ti", "2a", 0, 0, 0], ["Pd", "2b", 0, 0, 0.5], ["Pd", "8g", 0, 0.5, 0.1198], ["In", "4e", 0, 0, 0.2555]], "relaxed_in": "r²SCAN", "starting_structure": "a calculated one from the Alexandria database"}, "ground_state": {"method": "r²SCAN", "program": "dft", "energy_above_hull_meV_per_atom": 56, "magnetic_order": "none"}, "notes_on_the_results": {"notes": ["The plasma frequency is 3.58 eV in the ab plane and 2.90 along c, with a root mean square of 3.37. On their own k-mesh, these sums have 0.26 states per eV and atom at the Fermi level.", "The resistivity times λ is 22.3 × 10⁻¹⁶ Ω m² in the ab plane and 30.4 along c, with a harmonic mean of 24.4."]}, "run_times": {"this_property": ["r²SCAN single point with band energies, 2 runs (8 atoms, 400 k-points): 12 s (bands at 65 k-points) and 18 s (bands at 161 k-points) on 4 vCPUs (AMD EPYC).", "r²SCAN single point with band energies (8 atoms, 400 k-points, bands at 320 k-points): 12 s on 16 vCPUs (AMD EPYC).", "BoltzTraP2, band interpolation and Boltzmann transport, 2 runs (8 atoms): 3 s (3 bands, 65 irreducible k-points) and 5 s (4 bands, 161 irreducible k-points) on 4 vCPUs (AMD EPYC).", "Together these used 5.7 vCPU-minutes."]}}